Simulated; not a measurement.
{"formula": "Sc2VTe4", "space_group": "Cm", "property": "Bader charges", "method": {"name": "r²SCAN+rVV10, with Bader's analysis of the density", "program": "our DFT code", "known_error": "In our tests on over 100 crystals, our DFT code's and VASP's mean charges of an element differed by 0.01 e in the median, and by about 0.3 e at most, in perchlorates, where our DFT code's match a calculation with all the electrons."}, "notes": ["Sites are numbered by element in the order of the structure's list, and are given only where an element's atoms differ by 0.05 e or more.", "A Bader charge is not an oxidation state: in a salt it's usually smaller, and in an alloy it also counts how the atoms share the space.", "Our own script averages the atoms' charges, and gives any maximum of the density on a bond between two like atoms of a non-metal or metalloid to those atoms.", "The values leave out spin–orbit coupling.", "The remaining notes are on the crystal's structure and ground state.", "Without a U, the gap in r²SCAN+rVV10 of a compound with moments on an open d shell can be several times too narrow.", "With spin–orbit coupling a gap in r²SCAN+rVV10 is usually too narrow, so it needn't be nearer the real one than the gap without.", "r²SCAN+rVV10 can choose the wrong magnetic order, or give one to a crystal that really has none."], "structure": {"cell": {"a": 14.959, "b": 4.059, "c": 7.108, "beta": 117.18}, "sites": [["Sc", "2a", 0, 0, 0], ["Sc", "2a", 0.2602, 0, 0.2872], ["V", "2a", 0.5125, 0, 0.5727], ["Te", "2a", 0.139, 0, 0.8323], ["Te", "2a", 0.3717, 0, 0.7386], ["Te", "2a", 0.6246, 0, 0.3267], ["Te", "2a", 0.8949, 0, 0.2702]], "relaxed_in": "r²SCAN+rVV10", "starting_structure": "a calculated one, made by putting other elements into a structure from the Materials Project or the Crystallography Open Database and relaxing it with the learned potential PET-OMat"}, "values": {"mean_charges_e": {"Sc": 1.66, "V": 1.1, "Te": -1.1}, "charges_of_unlike_sites_e": {"Te1": -1.06, "Te2": -1.09, "Te3": -1.15, "Te4": -1.12}, "mean_basin_volumes_Å3": {"Sc": 11.7, "V": 13.4, "Te": 38.8}}, "ground_state": {"method": "r²SCAN+rVV10", "program": "our DFT code", "energy_above_hull_meV_per_atom": 11, "magnetic_order": "antiferromagnetic"}, "run_times": {"this_property": ["Our DFT code, r²SCAN+rVV10 single point with Bader charges (14 atoms, 120 k-points, spin-polarised): 59 s on 16 vCPUs (AMD EPYC)."]}}